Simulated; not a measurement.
{"formula": "Ba4MgGe2N6", "space_group": "Fddd", "property": "large polarons", "method": {"name": "r²SCAN, by Fröhlich's model and Feynman's solution of it, from the band masses, the Born charges and the vibrations at Γ", "program": "dft", "known_error": "In our tests on six simple semiconductors and halides, the electrons' coupling lay within 20% of the value that follows from measurements in five (listed by Devreese, arXiv:cond-mat/0004497) and was half of it in CuCl (whose measured phonon we took from memory), and holes, edges of d or f bands and compounds of Pb, Bi or Po weren't tested."}, "notes": ["Masses are in electron masses, at the polar phonons' energy from each band edge, and α is the Fröhlich coupling. The model leaves out short-range forces, which can trap a carrier whatever its α.", "Here k is in the reciprocal vectors of the cell that is given.", "The remaining notes are on the crystal's structure and ground state.", "The gap in r²SCAN is typically 20 to 30% too narrow, by our tests."], "values": {"electron_frohlich_coupling": 1.84, "electron_polaron_binding_meV": 64, "electron_polaron_mass_m_e": 0.49, "hole_frohlich_coupling": null, "hole_polaron_binding_meV": null, "hole_polaron_mass_m_e": null, "mean_longitudinal_polar_phonon_meV": 34}, "structure": {"origin_choice": 2, "cell": {"a": 8.175, "b": 11.362, "c": 20.719}, "sites": [["Ba", "16g", 0.125, 0.125, 0.2936], ["Ba", "16g", 0.125, 0.125, 0.4761], ["Mg", "8a", 0.125, 0.125, 0.125], ["Ge", "16e", 0.4624, 0.125, 0.125], ["N", "16f", 0.125, 0.5011, 0.125], ["N", "32h", 0.0759, 0.3677, 0.4457]], "relaxed_in": "r²SCAN", "starting_structure": "a guess, made by putting other elements into another crystal's structure, and relaxing or resizing it with learned potentials"}, "ground_state": {"method": "r²SCAN", "program": "dft", "energy_above_hull_meV_per_atom": 0, "magnetic_order": "none"}, "notes_on_the_results": {"notes": ["ε∞ is 5.61 and ε₀ is 30.7, and 1/ε∞ − 1/ε₀, as a mean over directions, is 0.144. The longitudinal polar modes that screen most lie between 12 and 91 meV. One mean stands for them only roughly.", "Electrons, at Γ: the conductivity mass is 0.35, and α uses ⟨√m⟩² = 0.34. Summed over the polar modes, α is 1.84, and with a mean phonon of 34 meV the length √(ħ/2mω) is 18.2 Å. The polaron is bound by 64.2 meV, and its mass is 0.49. Another valley at a point near k = (0.76, 0, 0), 0.06 eV further from the gap, is left out.", "Holes, at a point near k = (0.51, 0, 0.54): the conductivity mass is 2.2, and α uses ⟨√m⟩² = 2.3. Summed over the polar modes, α is 4.77, and with a mean phonon of 34 meV the length √(ħ/2mω) is 6.9 Å. The polaron is bound by 176 meV, and its mass is 13. With the band's anisotropy, the coupling adds to the polaron's mass, to first order, as α = 6.52 would in a round band. By direction and band, the masses run from about 1.1 to 20 or more, so one mass stands for them only roughly. The polaron's mass is unsure, since at so strong a coupling it rises steeply with any error in α, and the carrier may trap itself. Another valley at Γ, 0.05 eV further from the gap, is left out. None of these numbers for the holes counts as a value, since in some directions their band turns back short of the energy at which its mass is fitted, so that the fitted masses jump from one direction to the next.", "Each band within 0.12 eV of an edge is calculated out to 0.4 Å⁻¹ from it, and interpolated smoothly between the calculated directions. The conductivity mass is from the carriers' mean squared speed in those bands, by Boltzmann's weights. Their kT is set to two fifths of the phonons' energy, so that a parabolic band's current would be carried at that energy.", "For the coupling and the range of masses, a band is taken as a parabola in each direction, which understates α and the polaron's mass where it flattens further out. Where it doesn't reach the phonons' energy, the parabola is fitted where it comes nearest to that, and is rough. In the coupling, a split-off band counts by its Boltzmann factor at 300 K, or is left out if it's over 0.04 eV away and flat in some direction. A polaron's mass is the conductivity mass times the factor that Feynman's whole solution gives for the ellipsoid that best fits its band."]}, "run_times": {"this_property": ["r²SCAN DFPT Γ-point phonons, permittivity and Born charges with their ground state (26 atoms, 32 k-points, further k-points of its own for the field's response): 2.8 min on 16 vCPUs (Intel Xeon).", "r²SCAN DFPT Γ-point phonons with their ground state (26 atoms, 135 k-points): 2.9 min on 16 vCPUs (Intel Xeon).", "r²SCAN single point with band energies, 2 runs (26 atoms, 24 k-points): 13 s (bands at 56 k-points) and 31 s (bands at 196 k-points) on 16 vCPUs (Intel Xeon).", "r²SCAN single point with band energies, 6 runs (26 atoms, 24 k-points): from 15 s (bands at 4 k-points) to 24 s (bands at 9 k-points) on 4 vCPUs (Intel Xeon), summing to 1.9 min.", "Together these used 1.8 vCPU-hours."]}}